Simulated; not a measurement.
{"formula": "La2Ir4ZnAs3", "space_group": "P-4m2", "property": "Mössbauer parameters", "of": {"nucleus": "193Ir"}, "method": {"name": "r²SCAN", "program": "dft", "known_error": "These runs use's own PAW data, which differ from the ground state's."}, "notes": ["Spin–orbit coupling is left out, which can move the gradients at and beside Ir. In our tests it moved some heavy elements' by next to nothing, and Bi's in Bi₂Se₃ by over half.", "The line was fitted to shifts from −2.26 to +0.26 mm/s, so one outside that range may be further off."], "values": {"sites": {"Ir1": {"isomer_shift_mm_per_s": -1.18, "quadrupole_splitting_mm_per_s": -2.38, "Vzz_1e21_V_per_m2": -15.4, "asymmetry": 0, "Vzz_axis": "along c"}, "Ir2": {"isomer_shift_mm_per_s": -1.17, "quadrupole_splitting_mm_per_s": -1.76, "Vzz_1e21_V_per_m2": -11.4, "asymmetry": 0, "Vzz_axis": "along c"}, "Ir3": {"isomer_shift_mm_per_s": 0.35, "quadrupole_splitting_mm_per_s": 3.91, "Vzz_1e21_V_per_m2": 24.8, "asymmetry": 0.38, "Vzz_axis": "at right angles to c"}}, "mean_isomer_shift_mm_per_s": -0.41}, "structure": {"cell": {"a": 4.231, "c": 10.316}, "sites": [["La", "2g", 0, 0.5, 0.2556], ["Ir", "1a", 0, 0, 0], ["Ir", "1b", 0.5, 0.5, 0], ["Ir", "2g", 0, 0.5, 0.6298], ["Zn", "1c", 0.5, 0.5, 0.5], ["As", "1d", 0, 0, 0.5], ["As", "2g", 0, 0.5, 0.8641]], "relaxed_in": "r²SCAN", "starting_structure": "a calculated one from the Alexandria database"}, "ground_state": {"method": "r²SCAN", "program": "dft", "energy_above_hull_meV_per_atom": 29, "magnetic_order": "none"}, "notes_on_the_results": {"notes": ["The parameters are for atoms at rest. Velocities are for the γ ray of 73 keV. The splitting has the sign of eQVzz, for the ground level's tabulated quadrupole moment Q of +751 mb (Stone, IAEA, INDC(NDS)-0833, 2021). A site's number counts its element's sites in the structure's order.", "By Löwdin's projections in the DFT code, Ir1's d orbitals hold 8.08 electrons, and dxy + dx²−y² − (dxz + dyz)/2 − dz² is −0.22, with z along the axis of Vzz; Ir2's d orbitals hold 8.08 electrons, and dxy + dx²−y² − (dxz + dyz)/2 − dz² is −0.14, with z along the axis of Vzz; Ir3's d orbitals hold 8.26 electrons, and dxy + dx²−y² − (dxz + dyz)/2 − dz² is −0.09, with z along the axis of Vzz. These counts move charge from anions to cations, so they compare only between sites with like neighbours, and to about 0.03 electron. A positive imbalance makes Vzz more positive, but uneven p orbitals, which aren't counted, often outweigh it.", "The isomer shift is against Ir metal, from the density at the nucleus by a straight line that is fitted to the measured shifts of 7 sites. So few sites make the known error itself unsure, and five of them are complex ions, which we calculated in salts of our own choice."]}, "run_times": {"this_property": ["r²SCAN single point with electric field gradients (10 atoms, 2,250 k-points): 5.0 min on 4 vCPUs (Intel Xeon).", "r²SCAN single point with electric field gradients on a coarser k-mesh as a check (10 atoms, 968 k-points): 97 s on 4 vCPUs (Intel Xeon).", "r²SCAN single point (10 atoms, 486 k-points): 32 s on 4 vCPUs (AMD EPYC).", "Together these used 28 vCPU-minutes."]}}